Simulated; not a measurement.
{"formula": "BeSe", "space_group": "F-43m", "property": "the gap and the moments in a hybrid functional", "method": {"name": "a hybrid functional, starting from the crystal as relaxed in r²SCAN", "program": "dft", "settings": {"hybrid": "B3LYP"}, "run_in": "B3LYP", "as_run": ["The DFT code calculated the crystal as relaxed in r²SCAN, with no atom moved, in B3LYP, which has 20% exact exchange at every range, with parameters fitted to molecules."], "in_general": "Bands and any moments are made self-consistent in the hybrid from the ground state's magnetic order, with atoms held and without spin–orbit coupling. The less a crystal screens, the more exact exchange it needs. In our tests against 125 nonmagnetic solids' measured gaps, HSE06 was mostly nearer where PBE0 gave under 5 eV, which averaged 0.5 too wide. PBE0 was nearer above. Beyond 6.5 eV both fell short. The DFT code gives the levels and the moments, and our own scripts find the band edges among them."}, "notes": ["The DFT code calculated the crystal as relaxed in r²SCAN, with no atom moved, in B3LYP, which has 20% exact exchange at every range, with parameters fitted to molecules."], "values": {"band_gap_by_B3LYP_in_eV": 4.15}, "structure": {"cell": {"a": 5.163}, "sites": [["Be", "4a", 0, 0, 0], ["Se", "4c", 0.25, 0.25, 0.25]], "relaxed_in": "r²SCAN", "starting_structure": "a calculated one from the Materials Project"}, "notes_on_the_results": {"notes": ["Band gap (B3LYP): 4.15 eV, indirect, from Γ to X. The least direct gap is 5.88 eV, at Γ. r²SCAN's own gap is 3.13 eV, and its least direct gap is 5.03 eV."]}, "run_times": {"this_calculation": ["B3LYP single point with band energies (2 atoms, 5×5×5 k-mesh, bands at 2 k-points): 4 s on 16 vCPUs (Intel Xeon)."]}}